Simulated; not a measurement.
{"formula": "Ba2TiO4", "space_group": "P2_1/c", "property": "doping limits", "method": {"name": "r²SCAN supercells of the charged native defects, at one k-point, corrected for their size, and set against HSE06's band edges, with the energies of some that come near setting a limit from a larger supercell of 112 atoms", "program": "VASP 6.6.1, with our DFT code for the band edges and the permittivity, and pydefect 0.10.1 for the correction", "known_error": "Where two crystals' limits differed by 0.75 eV or more, the one with the lower value had reached the higher measured carrier density in 26 of 26 p-type pairs, mostly against three oxides, and 36 of 47 n-type ones, and in wide gaps the limits can be too hopeful by 0.7 eV or more."}, "notes": ["The limits are from vacancies of Ba, Ti and O; the vacancy of a whole TiO₄ ion; interstitial Ba, Ti and O; the antisites O on Ba, O on Ti, Ba on O, Ti on O and Ti on Ba. Of the sites of O, only three were calculated. Net charges are in brackets, with any spin. With its electrons paired, each is taken at its usual charges, or, if it has none, at growing charges of both signs, up to one that is too great for it, and beyond 4 only as far as its ions' full charges lead. Unpaired electrons are tried where one of those states has a level for them. A listed state needn't be the defect's stable one anywhere in the gap, and at a high charge may include carriers that the host traps beside it. No molecular ion was calculated as an interstitial. The supercell has 56 atoms, and its images lie 9.8 Å apart. There, at one mean-value k-point, away from Γ, VASP relaxed 155 defect structures with PBEsol, and then, with r²SCAN, each defect's best at each charge that it held. A relaxation stops, often at its first step in the second functional, once it is predicted to gain under 4 meV more in the first or 8 meV in the second, and that gain is counted. One that runs out of steps may have up to 50 meV left. The size correction (after Kumagai and Oba) uses a static permittivity of 13.0 to 16.5 by axis.", "A limit is the Fermi level at which the first of these native defects costs nothing, and says nothing of whether a dopant dissolves or is shallow.", "Aligned by the mean electrostatic potential, HSE06's valence-band top lies 0.70 eV below r²SCAN's, and its conduction-band bottom 0.29 eV above r²SCAN's, whose gap is 4.75 eV with the supercell's settings. HSE06 can make a gap this wide too narrow, and both limits too hopeful. In our tests the limits were up to 0.7 eV too hopeful in main-group oxides and nitrides, and the gaps fell shortest in salts, while those of titanates and a tantalate were about right. The chemical potentials are bounded by the crystal's competing phases, calculated in our DFT code with r²SCAN at 0 K, and by O₂ at 1000 K and 1 bar, with free energies from CODATA and the NIST-JANAF tables. Any lower form of its own formula is ignored.", "The remaining notes are on the crystal's structure and ground state.", "In a wide-gap oxide of Ti, V, Nb, Ta, Mo or W, the gap in r²SCAN is typically 0 to 15% below the measured edge of absorption, by our tests."], "caution": "Some of these results are doubtful; see the notes after them.", "values": {"host_band_gap_eV": 5.74, "p_type_limit_above_valence_band_eV": 1.13, "n_type_limit_below_conduction_band_eV": 0.32, "growth_for_these_limits": "the best for each doping", "are_only_lower_bounds": true}, "structure": {"cell": {"a": 6.148, "b": 7.682, "c": 11.873, "beta": 117.45}, "sites": [["Ba", "4e", 0.0251, -0.0011, 0.3007], ["Ba", "4e", 0.3069, 0.1594, 0.0743], ["Ti", "4e", 0.3434, 0.72, 0.0828], ["O", "4e", 0.1424, 0.6755, 0.6375], ["O", "4e", 0.2591, 0.6813, 0.4281], ["O", "4e", 0.2791, 0.0091, 0.5655], ["O", "4e", 0.3336, 0.2397, 0.8116]], "relaxed_in": "r²SCAN", "starting_structure": "a measured one from the Crystallography Open Database"}, "ground_state": {"method": "r²SCAN", "program": "our DFT code", "energy_above_hull_meV_per_atom": 0, "magnetic_order": "none"}, "notes_on_the_results": {"notes": ["With r²SCAN, VASP also relaxed the defects that come within 0.2 eV of setting a limit in a larger supercell, of 112 atoms whose images lie 13.1 Å apart, and corrected them likewise. That changed their energies by −0.21 eV for the TiO₄ vacancy (4+), −0.10 eV for the O vacancy (2+), −0.02 eV for the Ba vacancy (2−) and −0.04 eV for interstitial O (2−). The results include those changes, while the structures and the other defects' energies are the first cell's. The first cell alone gave a p-type limit of 1.08 eV and an n-type limit of 0.31 eV. In our tests, doubling the cell once more moved such defects' pinning levels by 0.03 eV on average, either way, and by 0.16 at most.", "p-type limit: 1.13 eV, counted from the valence-band top into the gap. With the Fermi level there, the TiO₄ vacancy (4+) costs nothing. This is in the growth that favours p-type doping most, with chemical potentials, counted from the elements at 0 K, of −4.86 eV for Ba, −8.88 eV for Ti and −1.10 eV for O, in equilibrium with O₂ gas at 1000 K and 1 bar and solid BaTiO₃ from the Materials Project.", "In that growth, with the Fermi level at the valence-band top, the formation energies, in the order in which the donors would pin it, are −4.52 eV for the TiO₄ vacancy (4+), −2.06 eV for the O vacancy (2+), −2.68 eV for Ba on O (4+), −2.62 eV for interstitial Ti (4+), −1.74 eV for the TiO₄ vacancy (3+, spin 1/2), −2.01 eV for Ti on O (6+), −0.64 eV for Ti on Ba (2+), −0.26 eV for interstitial Ti (3+, spin 1/2), −0.25 eV for Ti on O (5+, spin 1/2), 0.52 eV for interstitial Ba (2+), 0.95 eV for Ba on O (3+, spin 1/2), 2.42 eV for Ti on O (4+), 1.40 eV for the O vacancy (+, spin 1/2), 4.79 eV for Ti on O (3+, spin 1/2), 4.29 eV for O on Ti (2+), 5.60 eV for Ba on O (2+), 2.97 eV for Ti on Ba (+, spin 1/2), 8.09 eV for Ti on O (2+, spin 1), 4.15 eV for O on Ti (+, spin 1/2), 5.10 eV for interstitial Ba (+, spin 1/2), 9.81 eV for Ba on O (+, spin 1/2) and 12.28 eV for Ti on O (+, spin 3/2). Where a defect costs more at a greater charge, by these energies it never takes that charge with the Fermi level in the gap. For a lower form of Ti on O (4+) and a lower form of Ti on O (6+) there is only a rough estimate from PBEsol, by which each would pin the Fermi level later. Around the TiO₄ vacancy (4+), its 7 nearest Ba (at first 3.36 to 3.90 Å away) move by 0.1 to 0.4 Å outwards, counted from where the ion's middle was.", "n-type limit: 0.32 eV, counted from the conduction-band bottom into the gap. With the Fermi level there, the Ba vacancy (2−) costs nothing. This is in the growth that favours n-type doping most, with chemical potentials, counted from the elements at 0 K, of 0.00 eV for Ba, −0.13 eV for Ti and −5.72 eV for O, in equilibrium with elemental Ba and solid Ti₃O from the Materials Project.", "In that growth, with the Fermi level at the conduction-band bottom, the formation energies, in the order in which the acceptors would pin it, are −0.65 eV for the Ba vacancy (2−), −0.37 eV for interstitial O (2−), 0.45 eV for the Ti vacancy (4−), 0.63 eV for O on Ba (4−), 3.08 eV for Ti on O (5−, spin 1/2), 2.47 eV for Ti on O (4−, spin 1), 2.32 eV for Ti on O (3−, spin 3/2), 3.14 eV for O on Ba (3−, spin 1/2), 3.41 eV for the Ti vacancy (3−, spin 1/2), 2.27 eV for Ti on O (2−, spin 1), 5.53 eV for Ba on O (4−), 4.26 eV for Ba on O (3−, spin 1/2), 6.21 eV for O on Ti (4−), 4.38 eV for Ba on O (2−, spin 1), 2.60 eV for Ti on O (−, spin 1/2), 5.53 eV for O on Ba (2−), 2.99 eV for interstitial O (−, spin 1/2), 9.06 eV for O on Ti (3−, spin 1/2), 4.71 eV for Ba on O (−, spin 3/2), 11.98 eV for O on Ti (2−), 10.89 eV for O on Ba (−, spin 1/2) and 15.16 eV for O on Ti (−, spin 1/2). Where a defect costs more at a greater charge, by these energies it never takes that charge with the Fermi level in the gap. For O on Ti (6−) there is only a rough estimate from PBEsol, by which it would pin the Fermi level later. Around the Ba vacancy (2−), its 6 nearest O (at first 2.55 to 3.08 Å away) move by 0.1 to 0.5 Å outwards.", "O on Ba (2+), O on Ba (+), O on Ti (4+), O on Ti (3+), Ti on Ba (3+) and the Ba vacancy (−) are left out, since each doesn't hold that charge here, and takes electrons from the valence band or from distant atoms. Whether a defect holds a charge was tested only in PBEsol or r²SCAN, so a state that is left out might be held with the Fermi level between r²SCAN's band edge and HSE06's. A hole or an electron in a wide orbital that is made of a band's own states is taken to move with that band's edge from r²SCAN to HSE06. The formation energies above include that change, which is 0.70 eV for O on Ba (−, spin 1/2) and 0.57 eV for Ba on O (4−).", "A self-trapped electron in the perfect crystal, which isn't counted here, costs nothing with the Fermi level 0.67 eV below the conduction-band bottom, so by this method it pins the Fermi level there first."]}, "run_times": {"this_property": ["Our DFT code, r²SCAN single point (28 atoms, 24 k-points): 14 s on 4 vCPUs (AMD EPYC).", "Our DFT code, HSE06 single point with band energies (28 atoms, 12 k-points, bands at 7 k-points): 4.8 min on 16 vCPUs (AMD EPYC).", "Our DFT code, r²SCAN single point with band energies (28 atoms, 40 k-points, bands at 4 k-points): 10 s on 16 vCPUs (AMD EPYC).", "Our DFT code, r²SCAN DFPT Γ-point phonons, permittivity and Born charges with their ground state (28 atoms, 24 k-points, further k-points of its own for the field's response): 1.8 min on 16 vCPUs (AMD EPYC).", "pydefect, finite-size charge corrections, 213 runs: 2 to 3 s each on 4 vCPUs, summing to 7.4 min.", "Its runs, timed or not, include those on the perfect crystal, and any on an element, but not those behind its hull of competing phases."]}}